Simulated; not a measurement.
{"step": "Rh(cyclo[CH2CH2CHCHCH2CHCHCH])(acac)* → Rh(acac)* + cyclo[CH2CH2CHCHCH2CHCHCH]*", "abbreviations": {"acac": "acetylacetonate, C5H7O2"}, "face": "Rh(211)", "about": "Part of a network of reactions for the thermal atomic layer deposition of Rh on itself. The slab was cut from the crystal at rev-vdW-DF2's lattice (a = 3.811 Å), and is 8.4 Å thick, with its lowest 50% of atoms held. It has (111) terraces three atoms wide, between (100) steps. In rev-vdW-DF2's tests of this slab with Cl, CO and an adatom, a finer k-mesh than the energies' moved an energy of adsorption by up to 0.02 eV (1.3%), a wider cell (where the site was the same) by 0.006 eV (0.4%), and more held layers by 0.03 eV (1.7%), where the percentages are of those energies' mean size. The clean slab has no moment in rev-vdW-DF2, but r²SCAN+rVV10 has a magnetic state that is 2 meV an atom lower, which isn't used.", "method": "Plane-wave PAW DFT in our DFT code. rev-vdW-DF2 made the structures and vibrations, from starts that learned potentials proposed, and r²SCAN+rVV10, optB88-vdW and RPBE are single points on those structures. optB88-vdW is close kin to rev-vdW-DF2, so their agreement shows little, and RPBE has no dispersion, so it binds large fragments too weakly. A star marks what is adsorbed. Each fragment is alone in its cell on a clean face, where a film that grows is crowded and rough. Energies are electronic, with no zero-point energy unless they say so. The slab is Rh120, with its lowest 60 atoms held, in a cell of 1.78 nm² by 25 Å, with a dipole correction. Its k-mesh is 2×2 shifted for structures and 2×2 shifted for energies, which are extrapolated from a Gaussian smearing of 0.2 eV. Each energy had a search for lower electronic states. rev-vdW-DF2's also tested for a magnet, and the other methods have spin only where it found one. Wavenumbers are with the slab held still, so by the reduced mass the stretch of a bond to one of its atoms is too low, by up to about half where that atom is much the lighter. Reactants and products are each at their lowest found, and apart, from runs that aren't among those timed here. Atoms count as bonded within 1.22 times the sum of their covalent radii plus 0.1 Å, and hollows of different stacking aren't told apart.", "search": "The learned potential PET-MAD began 32 scans, and refined the lowest, which it also tried at 24 other places. Another learned potential climbed from 32 copies of the lowest tops. DFT tried 2 of the lowest paths, and a lower one may exist. Moves between sites and conformers are taken to be faster than the step. One calculator jumped between all these structures, which is the likely cause of any warning on its trajectory's energy.", "known_errors": ["Against 15 barriers of small molecules on Ru, Rh, Ir and NiAl, derived from measurements (three are those of functionals that match molecular beams, one of them RPBE), the mean absolute error was 0.41 eV (46% of the mean size) in rev-vdW-DF2, 0.50 (55%) in r²SCAN+rVV10, 0.35 (39%) in optB88-vdW and 0.16 (18%) in RPBE. On average rev-vdW-DF2 put the 7 from the gas 0.56 eV (77%) too low, the 5 splittings on the surface 0.29 eV (31%) too low and the 3 recombinations 0.28 eV (22%) too high. In rev-vdW-DF2, 29 differences between them of over 0.2 eV (0.87 on average) were 58% off, and 86% had the right sign. So rev-vdW-DF2 missed our pass mark (0.2 eV and 25%, with differences under 50% off and 85% right in sign). RPBE met it. Trends between faces are barely tested. No measured case had a halogen, a precursor or a large ligand, or was on Mo or a silicide.", "In all 26 whole reactions that were checked against tabulated enthalpies (of metal halides, carbonyls and RuO₄), all four methods put the way from the gaseous precursor to the film too far uphill, by a mean 1.6 to 1.9 eV a molecule (47% to 57% of the mean size). Their spread doesn't show this error, and how it's shared among the steps is unknown.", "A random 162 steps were searched again on PET-MAD alone, about three times as hard and from another seed. In rev-vdW-DF2 its top was over 0.1 eV lower (about 14% of a typical barrier) in 24, and that much higher in 11. Only 10 of the lower ones were converged saddles that lead to the products, and those were at most 0.5 eV lower.", "As a test of the program alone, VASP made r²SCAN+rVV10 single points on the same structures for 1099 steps of smaller fragments without spin. Its barriers differed from our DFT code's by a mean 0.004 eV (0.6% of their mean size), and by at most 0.03."], "outcome": "The top is a saddle that was converged on DFT's forces, with a negative curvature along its mode. DFT relaxations from its two sides gave the structures before and after it. Those could stop at 0.05 eV/Å, so either may be a shelf and no true minimum.", "top_above_the_reactants_eV": {"rev-vdW-DF2": 0.5, "r²SCAN+rVV10": 0.52, "optB88-vdW": 0.51, "RPBE": 0.46, "range": "0.06 eV, 12% of their mean size (0.02 eV without RPBE)"}, "reaction_energy_eV": {"rev-vdW-DF2": -0.22, "r²SCAN+rVV10": -0.24, "optB88-vdW": -0.18, "RPBE": -0.22, "range": "0.06 eV, 28% of their mean size (0.06 eV without RPBE)", "signs": "agree"}, "rates": {"about": "By transition-state theory, at kT/h over the highest in free energy of the top and the two sides, with no tunnelling, diffusion or count of equivalent paths. Where two fragments meet, a constant is per site, and is to be multiplied by both coverages. The adsorbate's atoms vibrate harmonically on a rigid slab, with imaginary modes and those under 50 cm⁻¹ raised to that, which understates the entropy of what is loosely bound.", "°C": [200, 300, 400], "forward": {"rev-vdW-DF2_zero_point_change_to_the_top_eV": -0.02, "rev-vdW-DF2_prefactor_over_the_top_at_300_°C_per_s": "4.1e+12", "log10_rate_constant_per_s": {"rev-vdW-DF2": [7.5, 8.4, 9.1], "r²SCAN+rVV10": [7.2, 8.2, 8.8], "optB88-vdW": [7.3, 8.2, 8.9], "RPBE": [7.9, 8.8, 9.3], "range": [0.7, 0.6, 0.5], "range_without_RPBE": [0.3, 0.2, 0.3]}}, "backward": {"rev-vdW-DF2_zero_point_change_to_the_top_eV": -0.03, "rev-vdW-DF2_prefactor_over_the_top_at_300_°C_per_s": "9.2e+12", "log10_rate_constant_per_s": {"rev-vdW-DF2": [5.6, 7.0, 7.9], "r²SCAN+rVV10": [5.1, 6.5, 7.5], "optB88-vdW": [5.9, 7.2, 8.1], "RPBE": [6.0, 7.3, 8.1], "range": [0.9, 0.8, 0.6], "range_without_RPBE": [0.8, 0.7, 0.6]}}}, "in_rev-vdW-DF2": {"apart": {"Rh(cyclo[CH2CH2CHCHCH2CHCHCH])(acac)*": "Rh to 5 Rh; C to 1 Rh (×6); O to 1 Rh", "Rh(acac)*": "Rh to 5 Rh; C to 1 Rh (×2); O to 1 Rh", "cyclo[CH2CH2CHCHCH2CHCHCH]*": "C to 2 Rh; C to 1 Rh (×4)"}, "along_the_path": {"before": {"eV_against_the_top_on_the_structures_mesh": -0.49, "parting_Rh1–C33_Å": 2.12, "bonded": "Rh to 5 Rh; C to 1 Rh (×6); O to 1 Rh"}, "top": {"eV_against_the_top_on_the_structures_mesh": 0.0, "parting_Rh1–C33_Å": 2.54, "bonded": "Rh to 5 Rh; C to 1 Rh (×7); O to 1 Rh"}, "after": {"eV_against_the_top_on_the_structures_mesh": -0.45, "parting_Rh1–C33_Å": 3.34, "bonded": "Rh to 5 Rh; C to 1 Rh (×7); O to 1 Rh"}}, "at_the_top": {"bonds_to_the_slab_Å": {"Rh1–Rh(s)": [2.58, 2.59, 2.63, 2.67, 2.71], "C6–Rh(s)": [2.3], "O7–Rh(s)": [2.01], "C8–Rh(s)": [2.2], "C16–Rh(s)": [2.1], "C18–Rh(s)": [2.39], "C23–Rh(s)": [2.15], "C25–Rh(s)": [2.16], "C33–Rh(s)": [2.28]}, "own_bonds_Å": {"C2–C6": 1.51, "C6–O7": 1.32, "C6–C8": 1.45, "C8–C10": 1.45, "C10–C11": 1.51, "Rh1–O15": 2.11, "C10–O15": 1.27, "C16–C18": 1.43, "C18–C20": 1.52, "C20–C23": 1.51, "C23–C25": 1.42, "C25–C27": 1.51, "C27–C30": 1.53, "C16–C33": 1.44, "C30–C33": 1.52}, "bader_charge_e": -0.5, "bader_charges_e": {"Rh1": 0.23, "C2": 0.02, "C6": 0.63, "O7": -1.02, "C8": -0.11, "C10": 0.8, "C11": -0.01, "O15": -1.1, "C16": -0.09, "C18": -0.11, "C20": 0.06, "C23": -0.09, "C25": -0.09, "C27": 0.05, "C30": 0.06, "C33": -0.13}, "work_function_eV": {"clean": 5.14, "with_it": 4.28}, "d_band_centre_of_the_bonded_atoms_when_clean_eV": -1.7, "largest_move_of_a_slab_atom_Å": 0.25, "wavenumbers_cm-1": "44i 57 66 77 81 87 95 106 118 128 145 153 165 174 182 189 227 233 240 251 292 293 327 336 361 383 394 430 477 516 526 538 573 613 617 653 713 747 778 802 807 826 839 857 865 882 913 932 961 961 984 989 996 997 1015 1047 1134 1144 1158 1180 1187 1205 1225 1253 1287 1301 1305 1324 1332 1342 1342 1363 1372 1374 1390 1400 1407 1411 1419 1419 1423 1432 1442 1456 2870 2874 2893 2905 2916 2917 2926 2948 2957 2969 2972 2979 2980 2985 2987 3019 3025 3038", "structure_Å": "Rh1 0.00 0.00 0.79; C2 5.86 1.70 2.55; H3 6.65 1.23 1.94; H4 6.03 1.42 3.61; H5 5.96 2.79 2.46; C6 4.50 1.20 2.12; O7 4.37 -0.11 2.03; C8 3.37 2.11 2.23; H9 3.62 3.10 2.60; C10 1.96 1.81 2.28; C11 1.02 2.95 2.58; H12 0.74 2.89 3.65; H13 0.09 2.85 1.99; H14 1.46 3.94 2.38; O15 1.46 0.64 2.18; C16 -2.86 -1.57 2.10; H17 -3.56 -0.72 2.07; C18 -3.39 -2.87 1.82; H19 -4.47 -2.85 1.62; C20 -2.97 -4.15 2.55; H21 -2.90 -3.92 3.63; H22 -3.81 -4.85 2.44; C23 -1.74 -4.91 2.11; H24 -1.87 -6.00 2.22; C25 -0.39 -4.48 2.00; H26 0.32 -5.31 1.92; C27 0.29 -3.22 2.48; H28 1.08 -3.56 3.18; H29 0.84 -2.75 1.64; C30 -0.54 -2.16 3.21; H31 -1.10 -2.64 4.03; H32 0.19 -1.49 3.69; C33 -1.49 -1.28 2.41; H34 -1.37 -0.21 2.66; Rh(s) -0.24 1.32 -1.42; Rh(s) 0.27 -1.38 -1.37; Rh(s) 2.12 0.38 -0.72; Rh(s) -2.40 0.86 0.01; Rh(s) -1.91 -1.84 0.25; Rh(s) 3.94 2.16 0.10; Rh(s) 4.53 -0.50 0.06; Rh(s) -1.32 -4.50 0.04"}}, "notes": ["Whatever has over nine atoms other than H is in a wider cell than the rest. Each energy is taken against its own cell's clean slab."], "doubts": ["Some of these results are doubtful; see the notes after them."], "notes_on_the_results": {"doubts": ["Rh(cyclo[CH2CH2CHCHCH2CHCHCH])(acac)* has a ring that lies on the slab, and holds its Rh by only one carbon, so it's well on the way to splitting."]}, "run_times": ["a search for a fragment's poses with the learned potential PET-MAD (154 atoms): 1,617 s on 16 vCPUs (AMD EPYC).", "a search for a step's saddles with the learned potential PET-MAD (154 atoms): 1,951 s on 16 vCPUs (Intel Xeon).", "rev-vdW-DF2 search for a saddle and its ends in our DFT code, with the learned potential PET-MAD choosing the steps (154 atoms): 2,392 s on 16 vCPUs (Intel Xeon).", "rev-vdW-DF2 relaxation of a slab in our DFT code (120 atoms): 124 s on 16 vCPUs (AMD EPYC).", "rev-vdW-DF2 single point on a slab in our DFT code, with a search for lower electronic states, 3 runs (120 to 154 atoms): 351 to 678 s each on 16 vCPUs (AMD EPYC, Intel Xeon).", "r²SCAN+rVV10 single point on a slab in our DFT code, with a search for lower electronic states, 2 runs (120 to 154 atoms): 295 to 357 s each on 16 vCPUs (AMD EPYC).", "optB88-vdW single point on a slab in our DFT code, with a search for lower electronic states, 2 runs (120 to 154 atoms): 85 to 144 s each on 16 vCPUs (AMD EPYC).", "RPBE single point on a slab in our DFT code, with a search for lower electronic states, 2 runs (120 to 154 atoms): 106 to 174 s each on 16 vCPUs (Intel Xeon).", "searches for saddles and their ends with a learned potential, and not DFT (154 atoms): 49 s on one shared H100.", "rev-vdW-DF2 force constants of an adsorbate by finite differences in our DFT code, 6 runs (154 atoms): 1,799 to 7,899 s each on 16 vCPUs (AMD EPYC, Intel Xeon)."]}